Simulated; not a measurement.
{"formula": "Cd2OS", "space_group": "Pnma", "property": "spin–orbit splittings at the band edges", "method": {"name": "r²SCAN with spin–orbit coupling", "program": "dft", "known_error": "In our tests on 11 semiconductors with no atom heavier than tellurium, r²SCAN's split-off energies were typically 5% under the measured ones (in Carrier and Wei, arXiv:cond-mat/0403409), while its gaps are usually too narrow, and its spin splittings have had only one test against measurement (Sakano et al., arXiv:1205.3005)."}, "notes": ["The bands, and so the gap, were made self-consistent with spin–orbit coupling, with no atom moved.", "The crystal has an inversion, which with time reversal keeps every level twofold, so no band's spins are split.", "Coordinates of k are in the reciprocal axes of the conventional cell.", "The remaining notes are on the crystal's structure and ground state.", "The gap of an oxide of Zn, Cd, In or tetravalent Sn in r²SCAN is often half the real one."], "caution": "The crystal's structure or ground state is in some doubt; see the notes after the results.", "values": {"r²SCAN_gap_without_the_coupling_eV": 0.54, "r²SCAN_gap_with_the_coupling_eV": 0.54, "valence_top_at": "near k = (0.25, 0, 0)", "conduction_bottom_at": "Γ", "valence_spin_splitting_meV": 0, "valence_spin_splitting_coefficient_α_eV_Å": 0, "conduction_spin_splitting_meV": 0, "conduction_spin_splitting_coefficient_α_eV_Å": 0}, "structure": {"cell": {"a": 5.915, "b": 3.706, "c": 13.819}, "sites": [["Cd", "4c", 0.1517, 0.25, 0.1844], ["Cd", "4c", 0.2916, 0.25, 0.9168], ["O", "4c", 0.2802, 0.25, 0.3292], ["S", "4c", 0.2343, 0.25, 0.5678]], "relaxed_in": "r²SCAN", "starting_structure": "a calculated one from the Open Quantum Materials Database"}, "ground_state": {"method": "r²SCAN", "program": "dft", "energy_above_hull_meV_per_atom": 101, "magnetic_order": "none"}, "notes_on_the_results": {"notes": ["Without the coupling, neither edge is a threefold level that lies clear of the other bands, so no split-off energy is given.", "The remaining notes are on the crystal's structure and ground state.", "Another structure of this formula, one from Alexandria in space group I-42d, lies 29 meV per atom below the crystal."]}, "run_times": {"this_property": ["r²SCAN+SOC single point with band energies (16 atoms, 48 k-points, with a search for the band edges over many further k-points): 28 s on 16 vCPUs (Intel Xeon)."]}}